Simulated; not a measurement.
{"formula": "TiNiSn", "space_group": "F-43m", "property": "sound speeds, the Debye temperature, and rough estimates of the thermal conductivity", "method": {"name": "Christoffel's equation for sound, starting from the crystal as relaxed in PBE", "program": "dft", "run_in": "PBE", "by_quantity": ["Debye temperature, longitudinal speed of sound, transverse speed of sound: PBE, from the elastic constants"], "in_general": "The elastic constants, from strained cells in the ground state's own method, give the speeds and the Debye temperature. Cahill's model gives the conductivity of a glass, and Slack's formula a rough one for the crystal, with no scattering calculated and the anharmonicity guessed from Poisson's ratio. In our test on 51 measured crystals, with r²SCAN's elastic constants, Slack's was typically off by a factor of 2.6, either way. The ground state's own program gives the stresses. Our own scripts fit the elastic constants to them, and apply the published formulas."}, "structure": {"cell": {"a": 5.95}, "sites": [["Ti", "4a", 0, 0, 0], ["Ni", "4c", 0.25, 0.25, 0.25], ["Sn", "4b", 0.5, 0.5, 0.5]], "relaxed_in": "PBE", "starting_structure": "a calculated one from the Materials Project"}, "values": {"longitudinal_sound_speed_of_a_polycrystal_in_km/s": 5.51, "shear_sound_speed_of_a_polycrystal_in_km/s": 3.09, "Debye_mean_of_the_sound_speeds_in_km/s": 3.44, "highest_sound_speed_in_any_direction_in_km/s": 5.57, "lowest_sound_speed_in_any_direction_in_km/s": 3.04, "acoustic_impedance_of_a_polycrystal_in_MRayl": 39.1, "Debye_temperature_from_the_elastic_constants_in_K": 394, "least_lattice_thermal_conductivity_at_300_K_by_Cahill's_model_in_W/(m_K)": 0.86, "lattice_thermal_conductivity_at_300_K_by_Slack's_formula_in_W/(m_K)": 23.8}, "notes_on_the_results": {"notes": ["Sound, from the elastic constants by the DFT code's PBE: in a polycrystal 5.51 km/s lengthwise and 3.09 in shear, from a bulk modulus of 125 GPa, a shear modulus of 68.0 GPa and a density of 7.10 g/cm³. Its acoustic impedance is 39.1 MRayl.", "The three waves' speeds in km/s are 5.57, 3.04 and 3.04 along a. Over all directions they range from 3.04 to 5.57.", "Debye temperature: 394 K, from a mean speed of 3.44 km/s, which is over the single crystal's directions and weights the slowest waves most.", "Cahill's model gives 0.86 W/(m K) at 300 K for the conductivity that its lattice would have as a glass, which is roughly the least that it could have.", "Slack's formula gives 24 W/(m K) at 300 K, for 3 atoms in the primitive cell and a Grüneisen parameter of 1.60, which is only guessed from Poisson's ratio, 0.27. No scattering of phonons was calculated."]}, "run_times": {"this_calculation": ["PBE relaxation in a fixed cell for the elastic constants, 2 runs (3 atoms, 18×18×18 k-mesh, 5 steps): 86 to 88 s each on 16 vCPUs (Intel Xeon)."]}}